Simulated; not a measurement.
{"formula": "BaCu2CrS4", "space_group": "I222", "property": "relaxed structure and formation energy", "method": {"name": "r²SCAN", "program": "our DFT code", "known_error": "On compounds other than oxides and halides in our tests, it missed measured formation enthalpies by 0.06 eV per atom and volumes by 1.6% on average. Its competing phases and elements may have used any of our builds. Put on one zero, their energies agreed within 0.13 meV per atom in nine of ten, but about one magnetic run in fifty ended in another state."}, "notes": ["A learned potential took the relaxation's first steps, and DFT finished it. No distortion of lower symmetry was looked for, except any that an order of spins or orbitals brings, so the crystal may be unstable against one.", "The hull is built from a list of measured and predicted phases of these elements, in the same method. Most of those were relaxed by a learned potential and then loosely by DFT, which in a few left the potential's cell as it was.", "In our tests the cohesive energies of 22 transition metals missed by 0.4 eV per atom on average, and a compound carries its elements' errors in proportion.", "The formation energy is relative to bcc Ba, fcc Cu, antiferromagnetic bcc Cr and orthorhombic S₈.", "Our list of phases has no other structure of this formula, so none was compared.", "Its gap is called direct or indirect in the zone of the magnetic cell, which is twice as large as the crystal's primitive cell and folds its bands.", "r²SCAN can choose the wrong magnetic order, or give one to a crystal that really has none."], "caution": "Some of these results are doubtful; see the notes after them.", "structure": {"cell": {"a": 6.002, "b": 7.379, "c": 8.155}, "sites": [["Ba", "2a", 0, 0, 0], ["Cu", "4j", 0, 0.5, 0.153], ["Cr", "2c", 0, 0, 0.5], ["S", "8k", 0.2066, 0.1713, 0.3378]], "relaxed_in": "r²SCAN", "before_relaxation": {"source": "a calculated one from the Alexandria database", "space_group": "I222", "cell": {"a": 6.009, "b": 7.434, "c": 8.21}, "sites": [["Ba", "2a", 0, 0, 0], ["Cu", "4j", 0, 0.5, 0.1542], ["Cr", "2c", 0, 0, 0.5], ["S", "8k", 0.2052, 0.1713, 0.3378]]}}, "values": {"formation_energy_eV_per_atom": -0.969, "energy_above_hull_meV_per_atom": 123, "cohesive_energy_eV_per_atom": 4.11, "band_gap_eV": 0.66, "gap_is_direct": false, "least_direct_gap_eV": 0.75, "density_g_per_cm3": 4.09, "volume_Å3_per_atom": 22.57, "magnetic_order": "antiferromagnetic", "kind_of_order_is_decided_in_this_method": true, "net_moment_μB_per_formula_unit": 0.0, "dimensions_of_bonding": 3, "is_polar": false, "nearest_neighbours_Å": {"Cu–S": 2.17, "Cr–S": 2.21, "Ba–S": 3.27}, "neighbours": {"Ba": "8 S (4 at 3.27 and 4 at 3.28 Å)", "Cu": "4 S (2 at 2.17 and 2 at 3.11 Å, the nearest two 176° apart) and 1 Cu at 2.49 Å [CuS₄, with angles of 82, 97, 122 and 176°; 2 more S at 3.36 Å]", "Cr": "4 S at 2.21 Å [CrS₄ tetrahedron]", "S": "2 Cu at 2.17 and 3.11 Å, 1 Cr at 2.21 Å and 2 Ba at 3.27 and 3.28 Å"}, "shortest_distances_of_other_pairs_Å": {"Cu–Cr": 3.25, "Ba–Cu": 3.89}, "lowest_mixture_of_other_formulas": [{"formula": "BaCu3S3", "space_group": "Pm-3n", "share_of_atoms": 0.438, "formation_energy_eV_per_atom": -0.911, "structure_is_from": "Alexandria"}, {"formula": "CuCr2S4", "space_group": "Fd-3m", "share_of_atoms": 0.438, "formation_energy_eV_per_atom": -0.89, "structure_is_from": "the Materials Project"}, {"formula": "BaS", "space_group": "Fm-3m", "share_of_atoms": 0.125, "formation_energy_eV_per_atom": -2.428, "structure_is_from": "the Materials Project"}], "energy_above_that_mixture_meV_per_atom": 123}, "repeats": [{"of": "relaxation and ground state", "report": ["VASP relaxed BaCu₂CrS₄ again in r²SCAN, from our DFT code's structure but with its own starting spins, with VASP's own PAW files and energies of the elements. Our DFT code's values are in brackets.", "It has space group I222, with a = 6.005 Å (6.002 Å), b = 7.388 Å (7.379 Å), c = 8.157 Å (8.155 Å), and no atom shifted by more than 0.004 Å within the cell.", "Formation energy: −0.975 eV per atom (−0.969).", "Volume: 22.62 Å³ per atom (22.57).", "Gap: 0.51 eV (0.66).", "Net moment: 2.00 μB per formula unit (0.00).", "Largest site moment: 1.96 μB (1.96).", "Magnetism: undecided, since the lowest states are too close to rank with confidence. One has opposed spins and no net moment, and the results here are for another, which is ferromagnetic, with a net moment of 2.00 μB per formula unit (μ₀M = 0.129 T). The moments within atomic spheres, whose radii are about 0.4 of each atom's shortest bond and so grow with it, are Cu −0.04, Cr 1.96, S −0.04 μB.", "No state is clearly lower than this one, of those found from six collinear starts. On the structure relaxed from parallel spins, rougher runs with fewer k-points give the states these energies in meV per Cr, by the share of Cr–Cr pairs that are opposed: all at 6.00 Å, half at 6.27 Å and all at 7.39 Å, −1.0; all at 6.00 Å, half at 6.27 Å and none at 7.39 Å, −0.6; parallel, 0; none at 6.00 Å, half at 6.27 Å and all at 7.39 Å, +1.5. With the full k-points, and relaxed only where that promised a gain, the best other state lies 1.0 meV per Cr lower. That is within these runs' error, and here parallel spins are shown. The gap depends on the order: in r²SCAN and on the same k-points, the other state, with opposed spins and no net moment, has a gap that is 0.12 eV wider. The list leaves out further states, from +2.4 up."], "run_times": {"this_calculation": ["The learned potential PET-OMat, finite-difference Hessian to precondition DFT's relaxation (8 atoms): 7 s on 4 vCPUs (AMD EPYC)."]}}], "notes_on_the_results": {"notes": ["Through its 8 S, Ba shares edges with 8 Cu and 2 Cr, and corners with 8 Ba and 4 Cr. Through its 4 S, Cu shares edges with 4 Ba, and corners with 4 Cu (Cu–S–Cu 143°) and 4 Cr. Through its 4 S, Cr shares edges with 2 Ba, and corners with 4 Ba and 8 Cu.", "Without a U, the gap in r²SCAN of a compound with moments on an open d shell can be several times too narrow."]}, "run_times": {"relaxation_and_ground_state": ["The learned potential PET-OMat, first guess at the structure, which DFT may not use (8 atoms): 12 s on 4 vCPUs (AMD EPYC).", "Our DFT code, r²SCAN single point, 8 runs: from 8 s (8 atoms, 96 k-points, light settings) to 29 s (8 atoms, 6×6×6 k-mesh, spin-polarised) on 4 vCPUs (AMD EPYC), summing to 2.5 min.", "Our DFT code, r²SCAN single point, 7 runs (16 atoms, spin-polarised): from 12 s (48 k-points, light settings) to 27 s (108 k-points) on 16 vCPUs (AMD EPYC), summing to 2.1 min.", "Our DFT code, r²SCAN relaxation (8 atoms, 96 k-points, spin-polarised, 6 steps): 11 s on 16 vCPUs (AMD EPYC).", "Our DFT code, r²SCAN single point with band energies, 3 runs (16 atoms, 108 k-points, spin-polarised): from 29 s (bands at 22 k-points) to 59 s (bands at 132 k-points) on 16 vCPUs (AMD EPYC), summing to 2.0 min.", "Together these used 80 vCPU-minutes."]}}